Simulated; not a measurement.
{"formula": "Mg3Pt12Bi", "space_group": "P4/mmm", "property": "optical response and colour of a metal", "method": {"name": "r²SCAN", "program": "dft", "known_error": "In our tests on 21 metals, its reflectance near 633 nm missed the measured one by 4 percentage points in the median, but by 19 to 28 in copper, TiN and AuAl₂, and in an earlier test by 38 in VN."}, "notes": ["The spectrum is that of independent particles, without local fields or spin–orbit coupling. The free electrons' damping isn't calculated, but taken as 0.1 eV. The transitions between bands are smeared by 0.1 eV, and their lifetimes, which would smooth peaks and dips, are left out.", "A reflectance is a flat surface's at normal incidence, and the colour is that of its mirror reflection in daylight. They and ε are means over polarisations. The film is free-standing and has that mean ε, and the sunlight is AM1.5G. The sphere is far smaller than the wavelength, and a value for a range is a mean over photon energy.", "The lowest plasmon is taken as the first energy at which ε₁ rises through zero with an ε₂ under 2, or under 5 if that zero is sharp. The strongest peak of energy loss can lie far higher. Over 8 eV ε₁ often grazes zero, so the plasmon can be many eV wide, and another zero could have counted. Its energy hasn't been tested against measurement."], "structure": {"cell": {"a": 3.963, "c": 16.047}, "sites": [["Mg", "1a", 0, 0, 0], ["Mg", "2g", 0, 0, 0.2408], ["Pt", "1c", 0.5, 0.5, 0], ["Pt", "1d", 0.5, 0.5, 0.5], ["Pt", "2h", 0.5, 0.5, 0.2427], ["Pt", "4i", 0, 0.5, 0.121], ["Pt", "4i", 0, 0.5, 0.3627], ["Bi", "1b", 0, 0, 0.5]], "relaxed_in": "r²SCAN", "starting_structure": "a calculated one from the Alexandria database"}, "values": {"unscreened_plasma_energy_of_free_electrons_eV": 4.02, "least_unscreened_plasma_energy_over_polarisations_eV": 3.0, "polarisation_of_plasmon_and_onset": "across c", "lowest_plasmon_eV": 19.51, "interband_onset_eV": null, "reflectance_percent": {"450 nm": 59, "550 nm": 64, "633 nm": 64, "650 nm": 64}, "permittivity_at_633_nm": {"ε1": -5.3, "ε2": 32}, "interband_ε2": {"0.5 eV": 66, "0.75 eV": 35, "1 eV": 34, "1.25 eV": 39, "1.5 eV": 44, "2 eV": 32, "3 eV": 18, "5 eV": 6.0}, "plasmonic_quality_−ε1/ε2_at_633_nm": 0.17, "colour_CIELAB": {"L*": 84, "a*": 0, "b*": 3, "C*": 3}, "sunlight_absorbed_by_an_opaque_piece_percent": 36, "daylight_through_a_10_nm_film_percent": 16, "width_of_hyperbolic_range_eV": 0.0, "absorption_of_a_small_sphere_in_water_um2_per_um3": {"400 to 700 nm": 11, "700 to 1350 nm": 3.5}, "mean_interband_ε2_from_800_to_2500_nm": 40}, "ground_state": {"method": "r²SCAN", "program": "dft", "energy_above_hull_meV_per_atom": 24, "magnetic_order": "none"}, "notes_on_the_results": {"notes": ["The free electrons' plasma energy is 4.02 eV (4.4 across c and 3.0 along c). The plasmon is given for light polarised across c, where the crystal conducts best. That polarisation's ε₁ first rises through zero at 0.96 eV, but with an ε₂ of 31 that is too damped to count as a plasmon. The lowest zero that is sharp, or has little loss, is the plasmon at 19.51 eV.", "Up to 8 eV, the mean ε₂ of the transitions between bands has a local peak of 46 at 1.4 eV. For light polarised across c, the ε₂ of the transitions between bands is already over 1 at 0.3 eV, the lowest energy that is looked at, so no onset is given. A clear window, in which it stays under 1 just above the plasmon, is looked for only where the plasmon lies under 5 eV.", "At 633 nm, depending on the polarisation, it reflects 63% across c and 66% along c, a contrast of 3 points.", "The absorption of a small sphere of it in water has no strong, clear peak between 0.5 and 5 eV, but rises to 84 μm² per μm³ by 5 eV. The sphere's plasmon needs ε₁ near −3.5 and a small ε₂.", "From 0.87 eV to 0.96 eV, ε₁ is negative for one polarisation and positive for another. But to count as hyperbolic it has to be larger in size than ε₂ in both, and no such range is 0.05 eV wide. Within that stretch it comes nearest at 0.93 eV, where ε is −2.9 + 31i across c and 3.6 + 41i along c."]}, "run_times": {"this_property": ["r²SCAN single point with independent-particle optics (16 atoms, 256 k-points, 128-point k-mesh for the optics, 269 bands, k·p interpolation between the k-points): 3.0 min on 4 vCPUs (AMD EPYC)."]}}